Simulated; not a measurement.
{"material": "amorphous Ge₄₀Sb₁₇Te₃₁Se₁₂", "family": "selector and phase-change alloys", "design": {"base": "Ge", "second": "Sb", "second_percent": 17, "third": "Se", "third_percent": 12, "fourth": "Te", "fourth_percent": 31}, "nominal_atomic_percent": {"Ge": 40.0, "Sb": 17.0, "Se": 12.0, "Te": 31.0}, "method": "One cell of this glass, which learned potentials quenched from the melt and DFT then relaxed. One cell's values scatter about the glass's. The melts were cooled under a load, which was chosen to bring six trial glasses near their measured densities. So fast a quench leaves more disorder than a real glass has, and the composition may really crystallise or unmix. The cells were relaxed in r²SCAN+rVV10 at one k-point, without spin, first by VASP and then more tightly by our DFT code, which moved this cell's atoms by up to 0.76 Å. The density, the neighbours, the spectrum and HSE06's levels are our DFT code's, of the cells as it left them. The moduli, the formation energy and any dielectric constant are VASP's, of the cells as VASP had left them. A cell counts as relaxed if no force is over 0.15 eV/Å. A learned potential proposes how the ions follow a strain or a field, and directions in which it slides are pinned. That can leave one cell's modulus a fifth too high. The moduli are Voigt's averages, an upper bound. Neighbours are counted within 0.4 Å of the sum of their covalent radii but not across four-membered rings, and their means are over the atoms. The mean bond length averages each kind of bond's median. The formation energy is from the elements' crystals and molecules, whose runs had their own cutoff and k-meshes, with no correction. The electrons' responses are plain r²SCAN's. The spectrum is our DFT code's, of independent electrons on a 2×2×2 mesh, with the empty bands raised by HSE06's shift. Tauc's line is fitted where α is 100,000 to 400,000 per cm. The index is at 1550 nm, from that spectrum alone. The index leaves out the defects' absorption, below the Tauc gap or under 0.25 eV in r²SCAN. A nearly gapless cell's index can be a fifth from the others'. In plain r²SCAN this cell's gap is 0.61 eV at Γ, but 0.43 eV on the spectrum's mesh, so a gap at Γ overstates its band gap.", "check_against_measurements": {"summary": "Against measurements on chalcogenide films and glasses, this method's mean error, and its root-mean-square error in a change, were: density 3% low and 4% (32 cases, and 1 with no value); Young's modulus 14% low and 20% (32 cases); index 7% high and 11% (18 cases); dielectric constant κ 4% high and 24% (8 cases, and 2 with no value); Tauc gap 22% low and 29% (27 cases). Over amorphous materials of all sorts, they were 1% high and 2% for 50 bond lengths, and 1% high and 13% for 53 coordination numbers. Between like materials the Tauc gap did no better than predicting no change. There were too few cases to judge dielectric constant κ. No formation energy or thermal conductivity was compared. The check didn't have our DFT code's relaxation, spectra and levels, so the errors with those are untested.", "properties": {"density": {"bar": "met", "least_change_taken_as_resolved": "10%"}, "Young's modulus": {"bar": "missed, with an error in a change of 20%, against a bar of 13% and 44% for predicting no change", "least_change_taken_as_resolved": "22%"}, "refractive index": {"bar": "missed, with an error in a change of 11%, against a bar of 3.5% and 22% for predicting no change", "least_change_taken_as_resolved": "13%"}, "mean bond length": {"bar": "missed, with an error in a change of 2.7% among films, against a bar of 2% and 22% for predicting no change", "least_change_taken_as_resolved": "4%"}, "mean coordination number": {"bar": "missed, with an error in a change of 13% (15% among films), against a bar of 10% and 69% for predicting no change", "least_change_taken_as_resolved": "17%"}}, "failed": {"Tauc gap, between like materials": "an error in a change of 29%, against a bar of 9% and 24% for predicting no change"}}, "atoms_in_the_cell": {"Ge": 41, "Sb": 18, "Se": 12, "Te": 32}, "density_g_per_cm3": 5.463, "youngs_modulus_gpa": null, "mean_coordination": 2.99, "mean_bond_length_angstrom": 2.671, "formation_energy_ev_per_atom": 0.037, "refractive_index": 4.625, "tauc_gap_ev": 0.575, "bulk_modulus_gpa": null, "shear_modulus_gpa": null, "hse06_gap_between_levels_at_gamma_ev": 0.824, "failures": ["It gave no response to a field. As VASP had left it, its gap in r²SCAN is under 0.25 eV on the spectrum's finer mesh, which is too narrow for a finite field, and its response is left out."], "structure_from_the_learned_potential": {"cubic_cell_side_angstrom": 14.498, "positions_angstrom": {"Ge": [[0.571, 10.134, 10.407], [4.715, 1.31, 6.045], [11.982, 9.536, 1.682], [12.207, 5.596, 3.185], [5.76, 11.495, 7.256], [7.774, 0.379, 14.439], [6.491, 7.835, 9.814], [11.772, 7.995, 4.461], [7.303, 11.827, 10.583], [13.655, 9.86, 7.094], [12.475, 3.454, 5.954], [12.335, 13.785, 5.523], [7.6, 5.68, 10.282], [0.237, 14.084, 2.043], [3.359, 11.419, 7.991], [7.411, 2.594, 7.718], [5.028, 8.627, 11.642], [14.494, 2.81, 4.649], [5.894, 11.438, 1.225], [0.728, 1.215, 13.053], [3.407, 12.51, 10.192], [14.346, 8.343, 4.519], [13.526, 7.539, 13.203], [7.797, 4.35, 13.88], [9.118, 8.057, 12.723], [7.682, 9.848, 6.926], [11.938, 1.327, 7.068], [6.084, 4.418, 5.051], [2.42, 3.501, 4.543], [10.106, 8.055, 0.607], [5.719, 3.268, 12.939], [2.216, 12.657, 6.119], [13.197, 4.935, 10.684], [13.037, 12.754, 12.999], [13.407, 5.504, 7.002], [12.952, 2.404, 13.394], [8.46, 14.057, 6.055], [5.063, 7.58, 1.462], [0.957, 12.583, 10.659], [3.224, 3.646, 13.191], [7.326, 6.296, 6.137]], "Sb": [[2.82, 7.068, 11.597], [7.902, 7.991, 2.202], [7.072, 10.846, 3.625], [9.824, 11.72, 2.938], [9.384, 12.671, 14.268], [12.522, 10.069, 9.64], [8.195, 5.076, 1.96], [5.077, 11.349, 12.069], [1.996, 5.579, 2.852], [4.486, 13.659, 0.452], [1.63, 10.445, 1.708], [12.741, 13.058, 10.328], [2.152, 9.774, 4.45], [9.542, 5.375, 12.122], [11.742, 2.674, 10.83], [11.574, 10.84, 5.281], [8.948, 8.059, 4.899], [4.188, 0.51, 9.71]], "Se": [[7.519, 2.525, 5.233], [14.416, 0.393, 4.476], [6.694, 13.233, 8.69], [1.136, 8.946, 12.49], [10.768, 3.991, 4.425], [0.708, 6.28, 5.54], [0.297, 5.188, 8.899], [6.195, 0.635, 1.717], [3.596, 1.549, 3.852], [7.582, 10.76, 14.104], [4.224, 9.796, 0.608], [0.972, 13.178, 13.189]], "Te": [[12.035, 7.319, 10.797], [9.612, 1.057, 8.229], [14.224, 7.842, 1.747], [8.763, 4.991, 7.957], [6.547, 7.317, 13.349], [0.233, 5.004, 12.779], [2.22, 9.082, 8.582], [14.414, 12.432, 7.453], [2.358, 1.903, 0.514], [2.142, 2.122, 10.964], [9.482, 13.078, 11.385], [3.924, 7.608, 4.095], [9.354, 2.367, 0.305], [11.593, 7.36, 7.068], [2.801, 13.006, 2.622], [10.126, 14.434, 3.814], [2.443, 0.582, 7.426], [6.515, 0.875, 12.169], [5.691, 12.963, 5.071], [12.002, 0.047, 0.042], [3.094, 6.202, 14.445], [9.672, 11.823, 7.14], [5.393, 4.53, 2.56], [13.627, 1.468, 9.052], [5.465, 7.684, 7.4], [12.196, 10.334, 13.58], [14.071, 3.793, 2.252], [5.381, 4.327, 10.533], [11.071, 5.592, 0.772], [13.744, 11.717, 2.929], [3.966, 4.043, 6.653], [8.441, 9.561, 9.572]]}}, "structure_relaxed_by_dft": {"cubic_cell_side_angstrom": 14.582, "positions_angstrom": {"Ge": [[0.571, 10.362, 10.657], [4.734, 1.249, 6.198], [12.007, 9.564, 1.686], [12.251, 5.346, 3.241], [5.76, 11.494, 7.419], [7.855, 0.37, 14.461], [6.517, 7.925, 9.783], [11.972, 7.52, 4.554], [7.356, 11.894, 10.576], [14.117, 9.575, 7.409], [12.628, 3.468, 6.076], [12.349, 13.891, 5.431], [7.562, 5.738, 10.266], [0.369, 14.34, 2.134], [3.337, 11.504, 8.148], [7.34, 2.617, 7.635], [5.059, 8.751, 11.634], [0.001, 2.821, 4.68], [5.908, 11.619, 1.17], [0.914, 1.109, 13.34], [3.447, 12.529, 10.378], [14.396, 8.331, 4.395], [13.58, 7.41, 13.156], [7.947, 4.343, 13.913], [9.218, 8.101, 12.69], [7.774, 9.999, 6.914], [12.026, 1.3, 7.101], [5.98, 4.527, 5.162], [2.432, 3.423, 4.749], [10.258, 8.086, 0.477], [5.729, 3.394, 13.091], [2.081, 12.63, 6.25], [13.122, 4.812, 10.318], [13.169, 12.886, 13.337], [13.686, 5.527, 6.978], [13.224, 2.252, 13.62], [8.446, 14.11, 6.167], [5.218, 7.696, 1.155], [1.02, 12.853, 10.862], [3.167, 3.804, 13.258], [7.338, 6.493, 6.02]], "Sb": [[2.803, 7.173, 11.641], [8.106, 8.106, 2.106], [6.958, 11.128, 3.625], [9.49, 12.363, 2.865], [9.504, 12.758, 14.252], [12.694, 10.058, 9.71], [8.267, 5.187, 1.916], [5.173, 11.415, 12.143], [2.608, 5.493, 2.951], [4.539, 13.889, 0.391], [1.552, 10.581, 1.712], [12.622, 13.519, 10.721], [2.061, 9.859, 4.462], [9.523, 5.433, 12.045], [11.81, 1.655, 11.312], [11.121, 10.813, 4.644], [9.389, 8.388, 4.685], [4.222, 0.424, 9.861]], "Se": [[7.426, 2.627, 5.165], [14.532, 0.425, 4.571], [6.728, 13.327, 8.732], [1.065, 8.97, 12.615], [10.831, 3.923, 4.574], [0.813, 6.415, 5.521], [0.469, 5.282, 8.859], [6.345, 0.627, 1.741], [3.567, 1.457, 4.024], [7.696, 10.847, 14.268], [4.28, 9.928, 0.597], [1.067, 13.144, 13.419]], "Te": [[12.171, 7.479, 10.801], [9.599, 1.093, 8.138], [14.228, 7.936, 1.738], [8.643, 5.048, 7.922], [6.599, 7.428, 13.327], [0.158, 5.02, 12.476], [2.122, 9.191, 8.774], [14.288, 12.263, 7.526], [2.537, 2.028, 0.634], [2.079, 1.903, 11.123], [9.482, 13.238, 11.348], [3.925, 7.724, 4.181], [9.548, 2.318, 0.009], [11.694, 7.176, 7.126], [2.885, 13.08, 2.555], [10.052, 0.314, 4.012], [2.457, 0.438, 7.583], [6.49, 0.954, 12.289], [5.255, 12.775, 5.157], [12.252, 0.085, 0.393], [3.033, 6.442, 14.403], [9.867, 11.9, 7.028], [5.276, 4.45, 2.596], [13.699, 1.463, 9.145], [5.403, 7.691, 7.468], [12.275, 10.464, 13.717], [14.177, 3.779, 2.291], [5.367, 4.396, 10.65], [11.049, 5.542, 0.886], [13.896, 11.969, 2.84], [3.929, 3.973, 6.853], [8.492, 9.666, 9.514]]}}, "structure_as_vasp_had_left_it": {"cubic_cell_side_angstrom": 14.577, "positions_angstrom": {"Ge": [[0.549, 10.352, 10.672], [4.785, 1.247, 6.082], [11.964, 9.524, 1.778], [12.244, 5.325, 3.281], [5.751, 11.48, 7.406], [7.868, 0.364, 14.482], [6.536, 7.931, 9.782], [11.93, 7.438, 4.703], [7.406, 11.951, 10.563], [13.95, 9.691, 7.527], [12.59, 3.429, 6.08], [12.349, 13.843, 5.339], [7.583, 5.733, 10.249], [0.376, 14.381, 2.086], [3.309, 11.473, 8.123], [7.325, 2.605, 7.571], [5.096, 8.782, 11.637], [14.566, 2.811, 4.694], [5.888, 11.629, 1.149], [0.87, 1.125, 13.223], [3.453, 12.533, 10.339], [14.337, 8.379, 4.645], [13.609, 7.489, 13.252], [7.931, 4.342, 13.903], [9.228, 8.106, 12.715], [7.811, 10.026, 6.908], [12.022, 1.229, 7.023], [5.951, 4.555, 5.122], [2.409, 3.452, 4.754], [10.231, 8.064, 0.532], [5.741, 3.338, 13.066], [2.125, 12.591, 6.181], [13.326, 4.734, 10.699], [13.148, 12.792, 13.215], [13.629, 5.453, 7.095], [13.167, 2.27, 13.46], [8.449, 14.083, 6.128], [5.226, 7.75, 1.171], [1.009, 12.832, 10.791], [3.172, 3.799, 13.187], [7.29, 6.525, 6.018]], "Sb": [[2.829, 7.225, 11.666], [8.088, 8.107, 2.171], [6.925, 11.078, 3.602], [9.461, 12.316, 2.837], [9.528, 12.737, 14.27], [12.573, 10.166, 9.919], [8.214, 5.173, 1.919], [5.206, 11.458, 12.139], [2.528, 5.55, 2.971], [4.512, 13.902, 0.364], [1.514, 10.555, 1.783], [12.597, 13.215, 10.556], [2.071, 9.87, 4.554], [9.54, 5.435, 12.051], [12.025, 2.263, 10.908], [11.15, 10.756, 4.578], [9.374, 8.374, 4.76], [4.275, 0.422, 9.8]], "Se": [[7.422, 2.665, 5.096], [14.554, 0.416, 4.548], [6.721, 13.346, 8.696], [1.111, 9.034, 12.657], [10.788, 3.905, 4.585], [0.79, 6.416, 5.703], [0.431, 4.998, 8.953], [6.308, 0.655, 1.726], [3.53, 1.501, 3.955], [7.669, 10.845, 14.237], [4.246, 9.954, 0.571], [1.04, 13.153, 13.338]], "Te": [[12.297, 7.245, 10.845], [9.596, 1.08, 8.094], [14.214, 7.94, 1.942], [8.617, 5.037, 7.879], [6.609, 7.421, 13.329], [0.32, 5.079, 12.786], [2.028, 9.167, 8.749], [14.3, 12.344, 7.446], [2.472, 2.014, 0.551], [2.111, 1.948, 11.054], [9.59, 13.289, 11.326], [3.922, 7.746, 4.197], [9.53, 2.336, 0.064], [11.677, 7.147, 7.301], [2.854, 13.099, 2.546], [10.032, 0.289, 3.94], [2.544, 0.418, 7.509], [6.518, 0.885, 12.285], [5.244, 12.765, 5.134], [12.201, 0.078, 0.168], [3.089, 6.472, 14.432], [9.903, 11.905, 7.008], [5.202, 4.491, 2.556], [13.832, 1.302, 8.929], [5.36, 7.696, 7.498], [12.209, 10.41, 13.792], [14.155, 3.744, 2.29], [5.396, 4.369, 10.628], [11.021, 5.525, 0.927], [13.836, 12.022, 2.753], [3.945, 3.954, 6.846], [8.517, 9.685, 9.514]]}}, "electronic_dielectric_constant": null, "notes_on_the_results": {"why_null": "Values of youngs_modulus_gpa, bulk_modulus_gpa and shear_modulus_gpa that aren't known to be sound are left out."}, "run_times": ["melt and quench on a learned NEP in LAMMPS, and an anneal on PET-MAD-S 1.6, 6 runs (97 to 103 atoms): 1,015 to 1,558 s each on 4 vCPUs (AMD EPYC).", "r²SCAN+rVV10 relaxation in our DFT code, 6 runs (97 to 103 atoms): 88 to 294 s each on 8 vCPUs (AMD EPYC, Intel Xeon).", "r²SCAN optical spectrum and HSE06 levels in our DFT code, 6 runs (97 to 103 atoms): 119 to 176 s each on 16 vCPUs (AMD EPYC, Intel Xeon)."]}